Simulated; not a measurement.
{"formula": "YWB4", "space_group": "Pbam", "property": "point defect", "of": {"defect": "B vacancy", "site": ["B", "4h", 0.214, 0.8139, 0.5]}, "method": {"name": "DD-RSH-CAM supercell at one k-point, with the atoms held where r²SCAN left them after a search in PBEsol, and corrected for its size", "program": "VASP 6.6.1, with our DFT code for the band gap and the permittivities, our DFT code for the step to the valence-band top, and pydefect 0.10.1 for the correction", "known_error": "This sort of defect wasn't checked systematically, but donors' levels deeper than 0.1 eV were 0.4 eV from measured ones on average, and anion vacancies' 0.2 eV. Any check of this hybrid's levels against measurement, here or in the notes, used r²SCAN's step from the supercell's highest filled level to the valence-band top. None was repeated with the hybrid's own step, which is used here. That step is calculated in our DFT code, and is taken to be the same in VASP."}, "notes": ["Those differ slightly, which adds to the error of any difference between the runs, and can by itself fail a check.", "The remaining notes are on the crystal's structure and ground state.", "In an intermetallic compound, boride, carbide or silicide of a transition metal, the gap in r²SCAN can be too wide as well as too narrow."], "caution": "Some of these results are doubtful; see the notes after them.", "values": {"host_band_gap_eV": 0.33, "stable_charges": [1, 0], "further_charges_may_be_stable": true, "transition_levels": [{"charges": "+1/0", "above_valence_band_eV": 0.12, "below_conduction_band_eV": 0.21}]}, "structure": {"cell": {"a": 6.03, "b": 11.653, "c": 3.62}, "sites": [["Y", "4g", 0.1272, 0.1494, 0], ["W", "4g", 0.1297, 0.4161, 0], ["B", "4h", 0.024, 0.693, 0.5], ["B", "4h", 0.1136, 0.5472, 0.5], ["B", "4h", 0.1341, 0.9681, 0.5], ["B", "4h", 0.214, 0.8139, 0.5]], "relaxed_in": "r²SCAN", "starting_structure": "a calculated one from the Materials Project"}, "ground_state": {"method": "r²SCAN", "program": "our DFT code", "energy_above_hull_meV_per_atom": 0, "magnetic_order": "none"}, "notes_on_the_results": {"notes": ["Charges from +3 to −1 were calculated, in a supercell of 96 atoms whose images lie 9.4 Å apart. There, at one mean-value k-point, away from Γ, VASP relaxed 15 defect structures with PBEsol, and then, with r²SCAN, the best at each charge that the defect held. A relaxation stops, often at its first step in the second functional, once it is predicted to gain under 4 meV more in the first or 8 meV in the second, and that gain is counted. One that runs out of steps may have up to 50 meV left. The size correction (after Kumagai and Oba) uses a static permittivity of 28 to 33 by axis, from our DFT code's perturbation theory with r²SCAN. That functional gives this crystal a direct gap of only 0.43 eV, so the permittivity is a rough one, from a coarse k-mesh that avoids the points of high symmetry. Of three sites it is on the one that is lowest at a charge of +1, by 0.49 and 0.95 eV in PBEsol. Its other charges were started only there, and on another site its levels may differ. Of the four sites that B has, only three were calculated.", "VASP then ran DD-RSH-CAM on two of the defect's structures and on the perfect cell, with the atoms held. Those are the states that were stable in r²SCAN or might become so, and the hybrid hasn't tested any other charge. The valence-band top is the perfect cell's highest level, moved by DD-RSH-CAM's own step from its k-point to the true top, and the gap of 0.3 eV is DD-RSH-CAM's by our DFT code. These values leave out spin–orbit coupling, which hardly changes the ground state's gap. The step from the perfect cell's highest filled level to the valence-band top is 0.38 eV, by two DD-RSH-CAM runs in our DFT code on r²SCAN's structures: the perfect supercell at its one k-point, and the crystal's own cell on a k-mesh. Having only one k-point shifts that level, usually downwards through the exact exchange, and counting the step from it cancels that error. DD-RSH-CAM's share of exact exchange falls from 100% at short range to 3% at long range, which is the inverse of the crystal's electronic permittivity, and is half way between at 0.3 Å. Where a band edge is made of d levels whose shell isn't full, DD-RSH-CAM's gap can be far too wide: by 1 to 3 eV in the monoxides from MnO to NiO (Liu et al., 2020, J. Phys.: Condens. Matter 32, 015502). In our tests it is 0.7 eV too wide in TiO₂, whose shell is empty, and in LiCoO₂, whose cobalt has no moment, it is 6.5 eV where HSE06 gives 4.2.", "As the Fermi level rises through the gap, the defect's charge seems to go from +1 to 0. (+1/0) lies 0.12 eV above the valence-band top and 0.21 eV below the conduction-band bottom. No negative state was found to be stable in the gap.", "Counting from the valence-band top, the study from r²SCAN's energies, in HSE06's gap of 0.4 eV, has (+1/0) at 0.18 eV. That puts (+1/0) 0.24 eV below HSE06's conduction-band bottom.", "At a charge of +1, its 3 nearest B (at first 1.82 to 1.87 Å away) move about 0.2 Å outwards. At a charge of 0, with one unpaired electron and 39% of the atoms' spin on one B and two W, its 3 nearest B (at first 1.82 to 1.87 Å away) move about 0.15 Å outwards.", "The study in r²SCAN has these doubts, which the hybrid hasn't tested. A separate search, for the crystal's doping limits, found this defect lower, with a formation energy at the valence-band top of 2.46 eV at a charge of −1, though perhaps on another site. So a stable charge or a level may be missing or wrong here."]}, "run_times": {"this_property": ["Our DFT code, r²SCAN DFPT permittivity and Born charges with their ground state (24 atoms, 162 k-points, 750-point k-mesh for the density and further k-points of its own for the field's response): 95 s on 16 vCPUs (AMD EPYC).", "Our DFT code, RPA@r²SCAN dielectric matrix at one q-point with its ground state (24 atoms, 4 k-points, 1,061 empty bands, 150 eV screening cutoff): 39 s on 16 vCPUs (AMD EPYC).", "Our DFT code, DD-RSH-CAM single point (24 atoms, 64 k-points): 85 s on 16 vCPUs (AMD EPYC).", "Our DFT code, DD-RSH-CAM's screened stand-in single point with band energies, 3 runs (24 atoms, 64 k-points): from 3.2 min (bands at 6 k-points) to 5.0 min (bands at 8 k-points) on 16 vCPUs (AMD EPYC), summing to 12 min.", "Our DFT code, r²SCAN single point (24 atoms, 32 k-points): 9 s on 4 vCPUs (AMD EPYC).", "Our DFT code, HSE06 single point with band energies, 3 runs (24 atoms, 64 k-points): from 3.4 min (bands at 6 k-points) to 3.6 min (bands at 8 k-points) on 16 vCPUs (AMD EPYC), summing to 10 min.", "Our DFT code, r²SCAN single point with band energies (24 atoms, 72 k-points, bands at 4 k-points): 16 s on 4 vCPUs (AMD EPYC).", "Our DFT code, r²SCAN DFPT permittivity and Born charges with their ground state (24 atoms, 30 k-points): 2.6 min on 16 vCPUs (AMD EPYC).", "Our DFT code, r²SCAN DFPT Γ-point phonons with their ground state (24 atoms, 30 k-points): 17 min on 16 vCPUs (AMD EPYC).", "pydefect, finite-size charge corrections, 16 runs: 2 to 8 s each on 4 vCPUs, summing to 55 s.", "Our DFT code, DD-RSH-CAM single point of the perfect supercell for the step to the valence-band top (96 atoms, 1 k-point): 12 s on 16 vCPUs (Intel Xeon).", "Our DFT code, DD-RSH-CAM single point with band edges for the step to the valence-band top (24 atoms, 84 k-points): 18 s on 16 vCPUs (Intel Xeon).", "Its runs, timed or not, include those on the perfect crystal, and the semilocal search for the defect's structures."]}}